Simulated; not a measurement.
{"formula": "Bi2CoAlO6", "space_group": "R3", "property": "surface energy and band edges", "of": {"face": "(1 0 -1 1)", "terminations": ["O, with Co at 0.88 Å, O at 1.77 Å and Bi at 1.86 Å beneath it as cut", "O, with Bi at 0.20 Å, O at 0.30 Å and Al at 1.20 Å beneath it as cut"]}, "method": {"name": "r²SCAN+U (U = 2.3 eV on Co) on a slab", "program": "dft"}, "notes": ["The cut parts a slightly buckled plane of atoms, and a face that ends in the whole plane can have very different values.", "The slab's two sides differ, so its energy and stress are their means, and any pair of numbers is in the order of the terminations.", "With a U, the d or f electrons at a face may have several states, and no other was sought.", "The slab is bare and stoichiometric. A learned potential (PET-OMat) chose its cut.", "The values leave out spin–orbit coupling.", "The remaining notes are on the crystal's structure and ground state.", "In a compound of low-spin Fe, Co or Ni without moments, the gap in r²SCAN+U can be too wide as well as too narrow."], "caution": "Some of these results are doubtful; see the notes after them.", "values": {"mean_surface_energy_J_per_m2": null, "ionisation_energy_eV": null, "electron_affinity_eV": null}, "structure": {"cell": {"a": 5.378, "c": 13.248}, "sites": [["Bi", "3a", 0, 0, 0], ["Bi", "3a", 0, 0, 0.4981], ["Al", "3a", 0, 0, 0.2277], ["Co", "3a", 0, 0, 0.723], ["O", "9b", 0.1233, 0.3438, 0.2986], ["O", "9b", 0.1236, 0.7761, 0.7988]], "relaxed_in": "r²SCAN+U (U = 2.3 eV on Co)", "starting_structure": "a guess, made by putting other elements into a known structure and scaling its cell", "slab": {"atoms": 50, "thickness_A": 22.0, "surface_cell": {"a": 5.38, "b": 5.4, "gamma": 119.9}}}, "ground_state": {"method": "r²SCAN+U", "program": "dft", "energy_above_hull_meV_per_atom": 89, "magnetic_order": "none"}, "notes_on_the_results": {"notes": ["As cut, the slab has an electric field inside, from a polar cut or from charge that passes between its sides, and it wasn't relaxed. Another termination of this face needn't have one. Such a field tilts a slab's levels, and makes its energy depend on its thickness. So its figures are unreliable, and none is given as a value.", "The cut breaks 11.9 Bi–O (2.31 to 2.47 Å), 7.9 Co–O (1.92 to 1.95 Å) and 4.0 Al–O (1.97 Å) bonds per nm², besides 11.9 Bi–O (2.99 Å) contacts, for the two new faces together."], "on_the_method": {"known_error": "None applies, since it gives no value."}}, "run_times": {"this_property": ["The learned potential PET-OMat, first guess at the structure, which DFT may not use (10 atoms): 8 s on 4 vCPUs (Intel Xeon).", "The learned potential PET-OMat, screening and relaxations of candidate slabs, 5 runs (at most 128 atoms): from 80 s (1 face) to 8.1 min (13 faces) on 16 vCPUs, summing to 15 min.", "r²SCAN+U single point, 23 runs: from 16 s (20 atoms, 72 k-points) to 16 min (160 atoms, 44 k-points, cell with vacuum) on 16 vCPUs, summing to 74 min.", "r²SCAN+U single point, 5 runs (10 atoms): from 16 s (96 k-points) to 24 s (112 k-points) on 4 vCPUs (Intel Xeon), summing to 1.7 min.", "r²SCAN+U relaxation in a fixed cell, 2 runs (cell with vacuum): 54 s (60 atoms, 6 k-points, 8 steps) and 4.2 min (100 atoms, 15 k-points, 7 steps) on 16 vCPUs (Intel Xeon).", "r²SCAN+U single point with band energies (100 atoms, 24 k-points, bands at 22 k-points, cell with vacuum): 7.3 min on 16 vCPUs (Intel Xeon).", "r²SCAN+U single point with band energies, 2 runs (10 atoms, bands at 1 k-point): 8 s (4×4×4 k-mesh) and 14 s (98 k-points) on 4 vCPUs (Intel Xeon).", "HSE06 single point with band energies (10 atoms, 98 k-points, bands at 3 k-points): 24 s on 16 vCPUs (Intel Xeon).", "HSE06 single point (60 atoms, 6 k-points, cell with vacuum): 3.5 min on 16 vCPUs (Intel Xeon).", "Together these used 28 vCPU-hours.", "These runs were for 7 cuts of its faces together."]}}